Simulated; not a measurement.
{"formula": "Ba2Mn(BO3)2", "space_group": "C2/m", "property": "band gap and magnetic moments under pressure", "method": {"name": "r²SCAN+U (U = 1.7 eV on Mn), from cells of slightly less and more volume with the shape and atoms relaxed, at 0 K", "program": "dft", "known_error": "In our tests of r²SCAN on nine mostly stiff crystals without moments, the gap's dE/d ln V was on average 1.0 eV from the measured one and its dE/dP 7 meV per GPa, though a soft crystal's error per GPa can be many times that, and those tests say nothing of a magnet's slopes."}, "notes": ["The remaining notes are on the crystal's structure and ground state.", "In our tests on oxides of divalent Mn or Ni, the gap in r²SCAN with a U was mostly too narrow, by up to 1.8 eV.", "r²SCAN+U can choose the wrong magnetic order, or give one to a crystal that really has none."], "caution": "Some of these results are doubtful; see the notes after them.", "structure": {"cell": {"a": 9.514, "b": 5.352, "c": 6.391, "beta": 118.4}, "sites": [["Ba", "4i", 0.215, 0, 0.6805], ["Mn", "2a", 0, 0, 0], ["B", "4i", 0.4284, 0, 0.2355], ["O", "4i", 0.271, 0, 0.1888], ["O", "8j", 0.0078, 0.2764, 0.2555]], "relaxed_in": "r²SCAN+U (U = 1.7 eV on Mn)", "starting_structure": "a calculated one from the Open Quantum Materials Database"}, "values": {"gap_slope_with_pressure_meV_per_GPa": null, "gap_slope_with_log_volume_eV": null, "least_direct_gap_slope_with_log_volume_eV": null, "log_moment_slope_with_log_volume": 0.03, "hydrostatic_bulk_modulus_GPa": 78.9}, "ground_state": {"method": "r²SCAN+U", "program": "dft", "energy_above_hull_meV_per_atom": 0, "band_gap_eV": 4.33, "magnetic_order": "antiferromagnetic"}, "notes_on_the_results": {"notes": ["With 2% less and more volume (steps of 0.02 in ln V), and the shape and atoms relaxed, in the same magnetic order, the pressure changes by +1.67 and −1.49 GPa, which is a bulk modulus of 78.9 GPa. Each 1% of volume changes a by 0.28%, b by 0.06% and c by 0.64%, and the angles too.", "The r²SCAN+U gap changes by +27 meV when squeezed and by −53 meV when stretched. Those make no single slope. The squeezed side alone gives a dE/d ln V of −1.35 eV and the stretched side −2.63, and neither counts as a result.", "The least direct gap changes by +30 meV when squeezed and by −56 meV when stretched. Those make no single slope. The squeezed side alone gives a dE/d ln V of −1.50 eV and the stretched side −2.79, and neither counts as a result.", "The integral of the spin density's size, which is 0.45 μB per atom, changes by −0.07% when squeezed and by +0.06% when stretched, so d ln m/d ln V is 0.03."]}, "run_times": {"this_property": ["r²SCAN+U relaxation in a fixed cell, 9 runs (22 atoms, 144 k-points, spin-polarised): from 37 s (3 steps) to 89 s (5 steps) on 16 vCPUs (AMD EPYC), summing to 8.2 min.", "r²SCAN+U single point with band energies, 3 runs (22 atoms, 144 k-points, bands at 82 k-points, spin-polarised): 27 to 36 s each on 16 vCPUs (AMD EPYC), summing to 98 s.", "Together these used 2.6 vCPU-hours."]}}